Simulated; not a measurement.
{"formula": "PuH2CP2O6", "space_group": "C2/m", "property": "relaxed structure and formation energy", "method": {"name": "r²SCAN+U (U = 1 eV on Pu)", "program": "dft", "known_error": "On 18 oxides and halides of Np and Pu in our tests, each left out of the fit of its elements' energies, it missed measured formation enthalpies by 0.04 eV per atom on average, but, partly against estimated enthalpies, it put some halides 0.05 to 0.27 too low."}, "notes": ["A learned potential took the relaxation's first steps, and DFT finished it. No distortion of lower symmetry was looked for, except any that an order of spins or orbitals brings, so the crystal may be unstable against one.", "The values with spin–orbit coupling rest on a further run, with no atom moved and the spins started along c. All the others leave it out.", "The hull is built from a list of measured and predicted phases of these elements, in the same method. Most of those were relaxed by a learned potential and then loosely by DFT, which in a few left the potential's cell as it was.", "The energies of the metals with a U, and of O₂, F₂ and Cl₂, each have a shift that is fitted to measured formation enthalpies.", "The density takes Pu's mass number as 244.", "An organic compound can lie far above the hull and still keep, since its bonds change only over high barriers.", "A label such as H1 counts that element's sites, in the structure's order.", "Our list of phases has no other structure of this formula, so none was compared.", "The moments on plutonium are the spins alone, without the orbital moment, which opposes the spin and is usually as large or larger. The real moments on plutonium, and their order, may be quite different, or they may vanish.", "Plutonium has no stable isotope, so this crystal is radioactive.", "The formation energy isn't corrected for spin–orbit coupling.", "In our tests on NpO₂ and PuO₂, the gap in r²SCAN+U was 0.9 to 1.4 eV too narrow (against the measured gaps in McCleskey et al., J. Appl. Phys. 113, 013515, 2013).", "r²SCAN+U can choose the wrong magnetic order, or give one to a crystal that really has none."], "caution": "Some of these results are doubtful; see the notes after them.", "values": {"formation_energy_eV_per_atom": -2.119, "energy_above_hull_meV_per_atom": 86, "band_gap_eV": 1.86, "gap_is_direct": false, "least_direct_gap_eV": 1.91, "density_g_per_cm3": 4.93, "volume_Å3_per_atom": 11.68, "magnetic_order": "ferromagnetic", "kind_of_order_is_decided_in_this_method": false, "net_moment_μB_per_formula_unit": 4.0, "band_gap_with_spin_orbit_eV": 1.93, "dimensions_of_bonding": 3, "is_polar": false, "nearest_neighbours_Å": {"H–C": 1.1, "P–O": 1.52, "Pu–O": 2.29}, "neighbours": {"Pu": "8 O (4 at 2.29, 2 at 2.39 and 2 at 2.49 Å)", "H1 and H2": "1 C at 1.10 Å", "C": "2 H at 1.10 Å (107° apart) and 2 P at 1.79 Å (P–C–P 124°)", "P": "3 O (1 at 1.52, 1 at 1.53 and 1 at 1.56 Å) and 1 C at 1.79 Å", "O1 and O2": "1 P at 1.52 to 1.53 Å and 1 Pu at 2.29 Å", "O3": "1 P at 1.56 Å and 2 Pu at 2.39 and 2.49 Å"}, "lowest_mixture_of_other_formulas": [{"formula": "PuP3O9", "space_group": "C222_1", "share_of_atoms": 0.433, "formation_energy_eV_per_atom": -2.743, "structure_is_by_analogy": true}, {"formula": "PuPO4", "space_group": "P2_1/c", "share_of_atoms": 0.3, "formation_energy_eV_per_atom": -3.209, "structure_is_from": "the Materials Project"}, {"formula": "CH4", "space_group": "I-43m", "share_of_atoms": 0.208, "formation_energy_eV_per_atom": -0.259, "structure_is_from": "the Materials Project"}, {"formula": "C", "share_of_atoms": 0.042}, {"formula": "P", "share_of_atoms": 0.017}], "energy_above_that_mixture_meV_per_atom": 86}, "measured": ["Measured: volume 12.05 Å³/atom (100 K, diffraction)."], "structure": {"cell": {"a": 8.25, "b": 13.766, "c": 5.395, "beta": 113.78}, "sites": [["Pu", "4g", 0, 0.2305, 0], ["H", "4i", 0.094, 0, 0.7579], ["H", "4i", 0.318, 0, 0.985], ["C", "4i", 0.2296, 0, 0.7695], ["P", "8j", 0.2426, 0.3848, 0.3639], ["O", "8j", 0.0476, 0.3604, 0.2855], ["O", "8j", 0.1438, 0.1197, 0.3329], ["O", "8j", 0.2015, 0.1922, 0.7978]], "relaxed_in": "r²SCAN+U (U = 1 eV on Pu)", "before_relaxation": {"source": "a calculated one from the Materials Project", "space_group": "C2/m", "cell": {"a": 8.504, "b": 13.84, "c": 5.42, "beta": 113.66}, "sites": [["Pu", "4g", 0, 0.2334, 0], ["H", "4i", 0.0972, 0, 0.7619], ["H", "4i", 0.3177, 0, 0.9776], ["C", "4i", 0.2274, 0, 0.7644], ["P", "8j", 0.2491, 0.3835, 0.3678], ["O", "8j", 0.0583, 0.359, 0.2942], ["O", "8j", 0.1386, 0.1218, 0.3292], ["O", "8j", 0.1999, 0.1914, 0.8019]]}}, "notes_on_the_results": {"notes": ["Another state ties with parallel spins, which are shown by convention.", "The lowest orders that were compared lie within 1 meV per magnetic atom of each other, so in this method the crystal would order only below about 10 K, if at all, unless other pairs of spins couple more strongly.", "The formation energy is relative to Pu's fitted energy, H₂ molecules, graphite, black P (measured enthalpies usually start from red P or else from white P, which lies higher) and O₂'s fitted energy.", "The magnetic order is undecided, since the lowest states are too close to rank with confidence.", "The gap depends on the order: in r²SCAN+U and on the same k-points, another state, with opposed spins and no net moment, has a gap that is 0.06 eV wider.", "An order of the f orbitals strains the crystal by up to 1.0% and shifts atoms by up to 0.06 Å, which is averaged out in the structure that is given. Before that averaging, Pu has 8 O at 2.28 to 2.51 Å.", "Occupations of the f shells' natural orbitals, out of 1 for each spin, with U = 1 eV on Pu: Pu, majority 0.99 × 4, 0.15, 0.12, 0.09 and minority 0.11, 0.09, 0.06, 0.05, 0.04, 0.03, 0.02. These 5f orbitals are found without spin–orbit coupling, which would mix them, so the real states are combinations of them.", "The electrons with a U may settle in several states, and this is the lowest that a search found in this cell. The orbitals with a U have less symmetry than the starting structure, and the atoms were free to follow. An order of f orbitals can distort a crystal far more here than it really does.", "The band gap is indirect, from a point near k = (0.21, 0.05, 0.08) to a point near k = (0.55, 0.85, −0.4). Both edges of the gap belong to the majority spin. The least direct gap within one spin lies at a point near k = (0.28, 0.11, 0.08). Here k is in the reciprocal axes of the conventional cell."]}, "run_times": {"relaxation_and_ground_state": ["The learned potential PET-OMat, first guess at the structure, which DFT may not use (24 atoms): 12 s on 4 vCPUs (AMD EPYC).", "r²SCAN+U single point, 27 runs (spin-polarised): from 14 s (24 atoms, 36 k-points, light settings) to 2.8 min (48 atoms, 24 k-points, light settings) on 16 vCPUs (AMD EPYC), summing to 32 min.", "r²SCAN+U single point (48 atoms, 100 k-points, spin-polarised): 3.3 min on 32 vCPUs (AMD EPYC).", "r²SCAN+U search for the lowest filling of the orbitals, 3 runs (24 atoms, 12 k-points, spin-polarised, light settings): 55 s to 2.8 min each on 4 vCPUs (AMD EPYC), summing to 5.0 min.", "r²SCAN+U relaxation, 5 runs (24 atoms, spin-polarised): from 2.3 min (45 k-points, 7 steps) to 6.5 min (45 k-points, 14 steps) on 16 vCPUs (AMD EPYC), summing to 20 min.", "r²SCAN+U single point with band energies, 4 runs (24 atoms, spin-polarised): from 33 s (36 k-points, bands at 19 k-points) to 3.1 min (200 k-points, bands at 151 k-points) on 16 vCPUs (AMD EPYC), summing to 7.8 min.", "r²SCAN+U+SOC single point with band energies (24 atoms, 36 k-points, bands at 19 k-points): 3.7 min on 16 vCPUs (AMD EPYC).", "Together these used 19 vCPU-hours."]}}